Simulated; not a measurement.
{"formula": "Sr7Mn4O15", "space_group": "P2_1/c", "property": "magnetic ordering temperature, exchange couplings and magnons", "method": {"name": "r²SCAN linear response, with a classical Monte Carlo", "program": "The DFT code and UppASD 6.0.2"}, "notes": ["The spins are turned slightly, with all the electrons free to relax, and the energy is mapped on E = −Σ J e·e over pairs of unit vectors, so a positive J favours parallel spins.", "The magnons are from linear spin-wave theory without anisotropy.", "The response leaves out the U with which the crystal was relaxed.", "The Curie–Weiss temperature is much rougher than an ordering temperature, and can have the wrong sign where couplings compete.", "A coupling's neighbours are the number of such pairs that an atom of its first site has, on average.", "With the same couplings, quantum spins S would have mean-field and Curie–Weiss temperatures (S + 1)/S times as large as these classical ones.", "An element's sites are numbered as they come in the structure.", "The remaining notes are on the crystal's structure and ground state.", "In our tests on oxides, the gap in r²SCAN with a U missed measured ones by 0.5 eV on average, and was about as often too wide as too narrow.", "r²SCAN+U can choose the wrong magnetic order, or give one to a crystal that really has none."], "values": {"neel_temperature_K": 53, "mean_field_temperature_K": 161, "curie_weiss_temperature_K": -157, "model_keeps_the_order": true, "magnon_bandwidth_meV": 31, "fastest_magnon_speed_km_per_s": 6.9, "slowest_magnon_speed_km_per_s": 3.4, "mean_spins_with_what_they_induce_μB": {"Mn1": 2.93, "Mn2": 2.96}, "chief_couplings": [{"pair": "Mn1–Mn2", "distance_Å": 2.57, "neighbours": 1, "spins": "opposed", "J_meV": -10.3}, {"pair": "Mn1–Mn2", "distance_Å": 3.68, "neighbours": 1, "spins": "opposed", "J_meV": -15.5}, {"pair": "Mn1–Mn2", "distance_Å": 5.6, "neighbours": 1, "spins": "parallel", "J_meV": -1.1}, {"pair": "Mn1–Mn2", "distance_Å": 5.77, "neighbours": 1, "spins": "opposed", "J_meV": -0.43}, {"pair": "Mn1–Mn1", "distance_Å": 3.71, "neighbours": 1, "spins": "opposed", "J_meV": -26.2}, {"pair": "Mn2–Mn2", "distance_Å": 5.42, "neighbours": 2, "spins": "parallel", "J_meV": 0.35}]}, "structure": {"cell": {"a": 6.821, "b": 9.629, "c": 10.378, "beta": 91.85}, "sites": [["Sr", "2a", 0, 0, 0], ["Sr", "4e", 0.1493, 0.1497, 0.303], ["Sr", "4e", 0.3223, 0.0026, 0.6677], ["Sr", "4e", 0.4982, 0.6859, 0.4655], ["Mn", "4e", 0.0758, 0.666, 0.9259], ["Mn", "4e", 0.2784, 0.6693, 0.7212], ["O", "2c", 0, 0, 0.5], ["O", "4e", 0.007, 0.6008, 0.7537], ["O", "4e", 0.1629, 0.245, 0.5479], ["O", "4e", 0.1784, 0.6754, 0.3377], ["O", "4e", 0.1831, 0.7246, 0.083], ["O", "4e", 0.3372, 0.5818, 0.8842], ["O", "4e", 0.3396, 0.5185, 0.6237], ["O", "4e", 0.476, 0.2473, 0.7879]], "relaxed_in": "r²SCAN+U (U = 1.7 eV on Mn)", "starting_structure": "a calculated one from the Materials Project"}, "ground_state": {"method": "r²SCAN+U", "program": "dft", "energy_above_hull_meV_per_atom": 0, "magnetic_order": "antiferromagnetic"}, "notes_on_the_results": {"notes": ["In this calculation it is an insulator.", "All of one atom's couplings add up to: Mn1 +50.9, Mn2 +26.7 meV. In such a sum each counts as positive where it favours this order. The model fades them out between 7 and 14 Å, and each sum is of the faded ones, though the chief couplings are given whole. In the model, parallel spins lie 40 meV per spin above this order, with the structure held.", "In the model this order is stable against every small turn, so no spiral, canting or other order lies lower.", "The response is on a k-mesh of 36 points, with a smearing of 0.05 eV.", "For Cr, Mn, Fe and Ni, r²SCAN's couplings are usually too strong (judging by Alaei et al., arXiv:2504.15764). Classical spins order too low, which partly hides that in the temperature."]}, "run_times": {"this_property": ["r²SCAN single point (52 atoms, 24 k-points, spin-polarised, light settings): 35 s on 16 vCPUs (AMD EPYC).", "r²SCAN single point with exchange couplings (52 atoms, 36 k-points, spin-polarised): 14 min on 16 vCPUs (Intel Xeon).", "UppASD, classical Heisenberg Monte Carlo temperature scan with the model's ground state and spin waves (8 spins and 522 couplings per cell, supercells of some thousands of spins): 1.7 min on 2 vCPUs (AMD EPYC).", "Together these used 3.9 vCPU-hours."]}}